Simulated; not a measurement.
{"formula": "Zn3P2", "space_group": "P4_2/nmc", "property": "the gap in a hybrid made for molecules, with unscreened exchange at long range", "method": {"name": "a long-range corrected hybrid, starting from the crystal as relaxed in r²SCAN", "program": "dft", "settings": {"hybrid": "LC-wPBE"}, "run_in": "LC-ωPBE", "as_run": ["The DFT code calculated the crystal as relaxed in r²SCAN, with no atom moved, in LC-ωPBE, which has no exact exchange at short range and 100% at long range, on PBE."], "in_general": "CAM-B3LYP (Yanai et al., 2004) and LC-ωPBE (Vydrov and Scuseria, 2006) lack a crystal's screening. Spin–orbit coupling and zero-point motion are left out. Allowing for those, in our tests CAM-B3LYP's gaps were 1 to 3 eV too wide in semiconductors and main-group oxides, and LC-ωPBE's 4 to 5, reaching 5 and 7 with partly filled d shells. CAM-B3LYP was within about 1 eV in alkali halides and alkaline-earth fluorides. The DFT code gives the levels and the moments. Our own scripts find the band edges, taking levels between the k-mesh's points from a like hybrid of shorter range."}, "notes": ["The DFT code calculated the crystal as relaxed in r²SCAN, with no atom moved, in LC-ωPBE, which has no exact exchange at short range and 100% at long range, on PBE."], "structure": {"origin_choice": 2, "cell": {"a": 8.03, "c": 11.336}, "sites": [["Zn", "8g", 0.25, 0.0335, 0.1354], ["Zn", "8g", 0.25, 0.5029, 0.3972], ["Zn", "8g", 0.25, 0.5336, 0.8568], ["P", "4c", 0.75, 0.25, 0.0029], ["P", "4d", 0.25, 0.25, 0.4957], ["P", "8f", 0.0038, 0.9962, 0.25]], "relaxed_in": "r²SCAN", "starting_structure": "a measured one from the Crystallography Open Database"}, "values": {"band_gap_by_LC-ωPBE_in_eV": 5.41}, "notes_on_the_results": {"notes": ["Band gap (LC-ωPBE): 5.41 eV, direct, at Γ. r²SCAN's own gap is 0.68 eV, and direct."]}, "run_times": {"this_calculation": ["LC-ωPBE single point (40 atoms, 3×3×3 k-mesh): 3.0 min on 32 vCPUs (AMD EPYC).", "The DFT code, double-range-separated hybrid single point with band energies (40 atoms, 3×3×3 k-mesh, bands at 3 k-points): 4.9 min on 32 vCPUs (Intel Xeon).", "Together these used 4.2 vCPU-hours."]}}